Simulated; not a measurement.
{"formula": "Hf2Co2Ga", "space_group": "P4/mbm", "property": "magnetocrystalline anisotropy and orbital moments", "method": {"name": "r²SCAN with spin–orbit coupling, in the projected form, by second variation, summed by tetrahedra, without the spins' canting", "program": "dft", "known_error": "On 20 ferromagnetic metals in our tests, given their measured structures and orders, it had the measured easy direction for 16 and the anisotropy constant within a factor of two for 10, but another order can reverse its sign. r²SCAN has no unique form for spins that can tilt. On 60 random magnets with small cells, in the DFT code but with smearing, older PAW data and coarser k-meshes, the spin–orbit part in its multicollinear form, which we trust less, differed from the projected form's by a median of 21%, and had the other sign for 6."}, "notes": ["These values belong to the calculated collinear order, which may well not be the real one, and another order would have others.", "With so heavy an element, second variation can be a third off a self-consistent result.", "The anisotropy is for 0 K, and includes the dipolar energy. We haven't tested the orbital moments against measurements.", "The remaining notes are on the crystal's structure and ground state.", "r²SCAN puts the magnetic metals Cr, Fe and Co too low in energy beside many of their compounds, so one that has been made can seem unstable, most of all where that element is among its competing phases.", "r²SCAN can give a metal moments that are too large, or that the real one lacks, and can choose the wrong order."], "values": {"anisotropy_constant_MJ_per_m3": 0.39, "anisotropy_energy_meV_per_magnetic_atom": 0.095, "easy_axis": "c", "direction_is_clear_of_the_k_point_error": true, "orbital_moments_μB": {"spins along c": {"Hf": -0.001, "Co": 0.064}, "spins along a": {"Hf": 0.004, "Co": 0.066}}}, "structure": {"cell": {"a": 6.929, "c": 3.297}, "sites": [["Hf", "4g", 0.1777, 0.6777, 0], ["Co", "4h", 0.3803, 0.8803, 0.5], ["Ga", "2b", 0, 0, 0.5]], "relaxed_in": "r²SCAN", "starting_structure": "a calculated one from the Alexandria database"}, "ground_state": {"method": "r²SCAN", "program": "dft", "energy_above_hull_meV_per_atom": 112, "magnetic_order": "antiferromagnetic"}, "notes_on_the_results": {"notes": ["In the calculated order, spins are parallel out to 3.30 Å, and opposed in all of the Co–Co pairs at 3.91 Å and in none at 4.05 Å. The real crystal's pattern can be another.", "Spin–orbit coupling is added to the collinear state by second variation. In r²SCAN the spin moments within atomic spheres are Co ±1.24 μB.", "The easy axis is c. Spins at right angles to it, along a, cost 0.095 meV per magnetic atom more, so K = 0.386 MJ/m³, to within about 0.096 from the k-points and how they are summed.", "In meV per magnetic atom, the energy along a less that along c is made of +0.062 from spin–orbit coupling in second variation with smearing, +0.030 from removing the smearing and +0.004 from the dipolar fields between the atoms (without a sample's shape). Half the change in each element's spin–orbit energy is Hf +0.131, Co −0.067, Ga +0.001. That splits what two elements cause together equally between them, and would add up to the first part if second order were exact.", "Orbital moments are means over a site's atoms, projected on orthogonalised (Löwdin) atomic orbitals, in second variation, and positive where parallel to the atom's spin.", "The dipolar part is summed over the spin density of the run without spin–orbit coupling. It leaves out each atom's field on itself, taking an atom to be all the points that lie nearest to it. With touching spheres as the atoms, it would be +0.003 meV per magnetic atom, in place of +0.004.", "In its projected form, r²SCAN sees the spin density only along the direction that is being tested, so a tilt of the spins away from that direction has no exchange field. Symmetry lets the spins cant when they lie along some of these directions. The projected form leaves out the energy of that canting, which can exceed the whole anisotropy, and reverse its sign.", "The finest k-mesh has 2,048 points. The directions' energies are summed on it by tetrahedra, which have no smearing but converge more slowly with the k-mesh. The density, the spin and orbital moments and the elements' shares have a Gaussian smearing of 0.1 eV. The PAW data and the cutoff, of 561 eV, are the defaults of the DFT code.", "The remaining notes are on the crystal's structure and ground state.", "Another structure of this formula, one from Alexandria in space group Immm, lies 34 meV per atom below the crystal."]}, "run_times": {"this_property": ["r²SCAN single point (10 atoms, 256 k-points, spin-polarised): 42 s on 8 vCPUs (Intel Xeon).", "NumPy and SciPy, dipolar sum over the spin density: 6 s on 8 vCPUs (Intel Xeon).", "r²SCAN single point with force-theorem magnetic anisotropy, continued from the converged state (10 atoms, 256 k-points, 2,048-point k-mesh for the non-self-consistent bands, spin-polarised): 7.0 min on 8 vCPUs (Intel Xeon).", "Together these used 62 vCPU-minutes."]}}